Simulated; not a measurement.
{"formula": "Y2Ir4Ge3Si", "space_group": "P-4m2", "property": "orbital make-up of the electronic states", "method": {"name": "r²SCAN, with Löwdin's projections of the states", "program": "our DFT code", "known_error": "In our tests on 61 crystals, our DFT code and VASP agreed within 0.05 eV on a centre and 1 point on a share nine times in ten, but another choice of orbitals often changes a share by 10 to 60% of itself, and typically moves a centre by 0.1 eV, or by 0.3 for an early metal's d and 0.7 for a metal's p."}, "notes": ["Our DFT code projects the states on free atoms' orbitals, made orthogonal by Löwdin's method, and our own script averages over energy, so counts and shares are approximate.", "A shell's centre is the mean energy of the middle 80% of its filled states, over all its element's atoms, and its marks are the means around their 10% and 90% points. Its count includes its share of the bonds, so a formally empty shell has one too.", "Energies are from the Fermi level, and states are counted down to −12 eV, or −17 for Y 4d, Ge 4s, Ge 4p and Si 3p. A shell may have gaps between its marks, so its centre is a mean and needn't be a level. Weight in a distant band can pull a mark far out, and the centre too.", "Densities of states are of both spins, and are converged to about 5%, except beside narrow peaks and in dips. Those at the Fermi level are averaged over about 0.1 eV, so beside a steep edge they take in its tail.", "The rest of the states lies in shells that aren't named, such as most elements' outer s, or in no orbital, as between the atoms. Most metals' empty p shells aren't projected on, so their neighbours' counts and shares take in part of that weight.", "The d shell of Y is wide enough to take in part of the neighbours' states, so its weight in the filled states and at the Fermi level can be too high.", "These states are calculated without spin–orbit coupling, which would split Ir 5d."], "structure": {"cell": {"a": 4.175, "c": 10.013}, "sites": [["Y", "2g", 0, 0.5, 0.2549], ["Ir", "1a", 0, 0, 0], ["Ir", "1b", 0.5, 0.5, 0], ["Ir", "2g", 0, 0.5, 0.6253], ["Ge", "1c", 0.5, 0.5, 0.5], ["Ge", "2g", 0, 0.5, 0.8664], ["Si", "1d", 0, 0, 0.5]], "relaxed_in": "r²SCAN", "starting_structure": "a calculated one from the Alexandria database"}, "values": {"filled_shells": {"Y 4d": {"electrons_per_atom": 2.0, "centre_eV": -2.84, "lower_mark_eV": -8.2, "upper_mark_eV": -0.3}, "Ir 5d": {"electrons_per_atom": 8.1, "centre_eV": -3.22, "lower_mark_eV": -5.7, "upper_mark_eV": -1.3}, "Ge 4s": {"electrons_per_atom": 1.3, "centre_eV": -9.82, "lower_mark_eV": -11.3, "upper_mark_eV": -4.4}, "Ge 4p": {"electrons_per_atom": 2.8, "centre_eV": -4.29, "lower_mark_eV": -6.7, "upper_mark_eV": -1.0}, "Si 3p": {"electrons_per_atom": 2.7, "centre_eV": -4.14, "lower_mark_eV": -7.9, "upper_mark_eV": -0.6}}, "states_at_the_fermi_level_per_eV_per_atom": 0.47, "mean_states_per_eV_per_atom_in_ranges_from_the_fermi_level": {"−1.5 to 0 eV": 0.51, "−0.3 to 0 eV": 0.53, "0 to 0.3 eV": 0.38, "0 to 1.5 eV": 0.39}, "shares_at_the_fermi_level_percent": {"Ir 5d": 34, "Y 4d": 29, "Ge 4p": 18, "Si 3p": 9, "Ge 4s": 2, "the rest": 7}, "states_at_the_fermi_level_per_eV_per_atom_of_its_element": {"Y 4d": 0.67, "Ir 5d": 0.4, "Ge 4s": 0.035, "Ge 4p": 0.29, "Si 3p": 0.42}}, "ground_state": {"method": "r²SCAN", "program": "our DFT code", "energy_above_hull_meV_per_atom": 29, "magnetic_order": "none"}, "notes_on_the_results": {"notes": ["Within 1.5 eV of the Fermi level the density of states, per eV and atom and averaged over about 0.1 eV, is highest (0.59) at −0.30 eV. Within 1.5 eV of the Fermi level it is lowest (0.31) at +0.45 eV."]}, "run_times": {"this_property": ["Our DFT code, r²SCAN single point with density of states (10 atoms, 324 k-points, 1,792-point k-mesh for the density of states): 29 s on 16 vCPUs (AMD EPYC)."]}}